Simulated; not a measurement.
{"formula": "Ag2HgSnTeSe3", "space_group": "Cm", "property": "Bader charges", "method": {"name": "r²SCAN+rVV10, with Bader's analysis of the density", "program": "our DFT code", "known_error": "In our tests on over 100 crystals, our DFT code's and VASP's mean charges of an element differed by 0.01 e in the median, and by about 0.3 e at most, in perchlorates, where our DFT code's match a calculation with all the electrons."}, "notes": ["A Bader charge is not an oxidation state: in a salt it's usually smaller, and in an alloy it also counts how the atoms share the space.", "Our own script averages the atoms' charges, and gives any maximum of the density on a bond between two like atoms of a non-metal or metalloid to those atoms.", "Electrons between the atoms, as in an electride, count as an atom's unless the density has a maximum there.", "The values leave out spin–orbit coupling.", "The remaining notes are on the crystal's structure and ground state.", "r²SCAN+rVV10 puts Cu's and Ag's filled d levels too high, so such a compound's gap is typically 0.6 to 1.1 eV too narrow, and can close."], "values": {"mean_charges_e": {"Ag": 0.28, "Hg": 0.36, "Sn": 1.15, "Te": -0.27, "Se": -0.6}, "mean_basin_volumes_Å3": {"Ag": 23.8, "Hg": 27.9, "Sn": 23.0, "Te": 38.2, "Se": 31.3}}, "structure": {"cell": {"a": 8.707, "b": 8.533, "c": 7.53, "beta": 124.41}, "sites": [["Ag", "4b", 0, 0.227, 0], ["Hg", "2a", 0.4579, 0, 0.4823], ["Sn", "2a", 0.9615, 0, 0.4821], ["Te", "2a", 0.3464, 0, 0.762], ["Se", "2a", 0.8397, 0, 0.7202], ["Se", "4b", 0.3601, 0.2593, 0.2341]], "relaxed_in": "r²SCAN+rVV10", "starting_structure": "a calculated one from the Open Quantum Materials Database"}, "ground_state": {"method": "r²SCAN+rVV10", "program": "our DFT code", "energy_above_hull_meV_per_atom": 33, "magnetic_order": "none"}, "run_times": {"this_property": ["Our DFT code, r²SCAN+rVV10 single point with Bader charges (8 atoms, 384 k-points): 19 s on 16 vCPUs (AMD EPYC)."]}}